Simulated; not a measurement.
{"material": "amorphous SiO₂/largely crystalline HfO₂ with an oxide layer of 50% Rb and 50% Zr", "family": "dipole layers between amorphous silica and largely crystalline hafnia", "design": {"dopant": "Rb", "codopant": "Zr", "share": 50}, "added_cations_1e14_per_cm2": {"Rb": 3.63, "Zr": 3.63}, "method": "Learned potentials made this structure. NEP89 quenched the two films, and PET-MAD relaxed them, and then, with every mass set to 25 u, melted the middle of the stack at 5000 K, held it at 3200 K for 4.5 ps, cooled it to 1400 K in 9 ps and then to 100 K, and relaxed it. r²SCAN at 500 eV (PAW, Γ point, dipole correction) then relaxed it for up to 12 steps, towards 0.12 eV/Å. Atoms tagged 0 stayed where the potentials put them, and those tagged 2 moved as one body. The undoped stacks' and crystalline oxides' values were calculated beforehand in the DFT code, with the same PAW files. A threshold shift is the vacuum step of a blank, which is the same stack with a layer of HfO₂, less this stack's.", "check_against_measurements": "This method missed its check: for six elements, differences between mean shifts were 0.32 V off, where 0.25 was allowed and predicting no change gives 0.44. That supports a large change's direction, and not its size. The other quantities are unchecked. No measured shift was compared for Rb. No measured shift was compared for Zr.", "limits": "There is no silicon channel, gate metal or fixed charge, and the layer was put at the interface by hand. The potentials have no explicit long-range electrostatics. PET-MAD's energies favour large dipoles more than r²SCAN's do, so it probably exaggerates differences between layers. The slab's free faces can set its gap. The melt's height is fixed by an assumed volume for each oxide, which the added thickness mostly repeats.", "note": "This is one small glass. Its step scatters from glass to glass by 0.6 to 1.2 V, depending on the layer, so only the mean of many is a prediction. A state's shares are as the DFT code divides it among the atoms, and another division would give other shares.", "zero_of_the_shifts": "The blank only adds HfO₂ to HfO₂, which should shift nothing, yet its vacuum step lies 0.26 ± 0.05 V from that of the stack with no layer, for an unknown cause. So the zero of these shifts is unsure by about that much, and those from the blank were mostly more negative than the measured ones.", "threshold_shift_of_all_cells_V": {"mean": -1.13, "standard_error": 0.084, "cells": 127, "mean_from_the_stack_with_no_layer": -0.869}, "r2SCAN": {"vacuum_step_hafnia_less_silica_eV": -0.229, "slab_gap_eV": 4.201, "highest_filled_state_shares": {"O": 0.95, "Si": 0.0, "Hf": 0.04, "Zr": 0.0, "Rb": 0.0}, "lowest_empty_state_shares": {"O": 0.61, "Si": 0.38, "Hf": 0.0, "Zr": 0.01, "Rb": 0.01}, "threshold_shift_V": -1.037, "largest_force_left_eV_per_angstrom": 0.105, "dopants": {"Rb": {"effective_coordination_number": 6.63, "oxygen_bond_angstrom": 2.947, "share_of_its_oxygens_on_Si": 0.58, "share_of_its_oxygens_on_Hf": 0.42}, "Zr": {"effective_coordination_number": 4.51, "oxygen_bond_angstrom": 2.03, "share_of_its_oxygens_on_Si": 0.44, "share_of_its_oxygens_on_Hf": 0.44}}, "Si_O_Si_bridges": 43, "oxygens_on_one_Si": 10, "O_O_bonds": 0}, "structure_from_the_learned_potentials": {"cell_angstrom": [10.5, 10.5, 29.0], "elements": "O O Si O O O O O O Si Si O Si Si Si O O O Si O O O Si O O O Si Si O O Si O O O Si O Si O O Si O O O O O Si O Si O Si Si O O Si Si Si O O O O O Si O O O O Si Si O O O O Hf O O Hf Hf O O Hf O O O Hf O O O O O O O O O Hf O O O Hf Hf O O Hf O Hf O O Hf O Hf O Hf O O O Hf O Hf Hf O O O O O Hf Hf O Hf Hf Hf Hf O O O O O O Hf O O O O Hf O O O Zr O Rb Zr Rb Zr O O O O O O O Rb O Zr Rb", "tags": "011110111000001011111011111000010110111000100010011000110110111011010101211221211111222112112222112221111222212121111222221121121111112211222222111111111111111111", "positions_angstrom": [[4.499, 5.243, 7.961], [1.912, 2.569, 9.692], [6.241, 4.672, 11.957], [8.111, 6.279, 14.707], [3.72, 9.233, 12.157], [5.368, 9.921, 7.791], [5.512, 4.92, 13.367], [9.937, 0.333, 9.595], [10.185, 6.26, 10.358], [0.792, 3.009, 8.612], [7.914, 2.068, 6.337], [8.447, 5.785, 8.471], [2.76, 0.124, 5.597], [0.438, 2.083, 5.827], [8.952, 6.852, 9.487], [2.792, 8.955, 5.184], [1.715, 6.604, 11.998], [9.434, 8.317, 8.938], [0.265, 7.139, 11.593], [7.778, 5.225, 12.257], [3.021, 0.24, 14.975], [0.823, 3.657, 5.442], [4.199, 8.724, 10.693], [6.08, 1.162, 9.78], [8.346, 9.514, 11.105], [8.223, 1.712, 11.219], [1.659, 2.465, 11.297], [3.788, 9.513, 7.985], [1.086, 4.467, 7.893], [6.609, 2.054, 5.332], [2.963, 7.455, 6.014], [4.046, 7.219, 10.052], [4.731, 3.863, 5.707], [6.186, 3.099, 11.632], [4.407, 5.665, 9.664], [4.02, 1.155, 5.178], [2.435, 5.132, 12.01], [5.059, 9.685, 16.355], [5.808, 8.944, 10.712], [8.201, 5.135, 7.014], [9.337, 1.757, 5.584], [6.716, 5.608, 6.445], [0.262, 1.69, 11.607], [8.079, 3.522, 7.041], [2.84, 0.066, 7.216], [6.01, 0.874, 8.207], [5.752, 5.318, 10.518], [5.057, 2.26, 5.865], [9.622, 5.495, 6.243], [9.622, 1.683, 10.444], [6.594, 1.601, 11.25], [3.342, 8.028, 7.492], [1.396, 0.926, 5.137], [5.08, 5.308, 6.432], [3.462, 9.85, 16.296], [8.16, 6.551, 13.148], [7.493, 1.018, 7.528], [2.88, 1.733, 12.025], [3.001, 5.007, 13.506], [1.676, 6.366, 6.031], [3.266, 4.912, 10.6], [7.183, 8.408, 11.27], [9.873, 2.944, 9.449], [4.261, 6.503, 5.634], [3.496, 9.66, 9.573], [9.726, 6.949, 12.836], [0.707, 5.04, 6.381], [9.677, 9.367, 10.162], [0.707, 1.94, 7.409], [1.327, 3.939, 11.901], [5.08, 1.998, 7.478], [5.936, 0.641, 12.368], [9.105, 4.654, 22.324], [5.505, 10.23, 19.991], [7.455, 9.962, 18.138], [3.854, 2.067, 23.43], [7.354, 2.068, 23.432], [5.578, 2.212, 20.048], [5.603, 6.016, 23.805], [1.961, 8.824, 18.437], [2.15, 10.14, 20.126], [5.763, 7.021, 16.531], [9.161, 7.454, 20.132], [9.163, 8.845, 18.652], [0.35, 8.79, 22.048], [9.106, 3.212, 23.854], [3.853, 8.79, 22.045], [5.605, 4.944, 20.215], [7.221, 2.38, 18.14], [3.857, 6.068, 21.846], [5.681, 4.197, 16.294], [2.507, 3.405, 15.974], [7.348, 8.789, 22.047], [9.098, 9.902, 22.331], [7.351, 6.07, 21.846], [9.099, 0.768, 23.804], [2.079, 7.383, 19.924], [0.382, 6.234, 19.736], [5.601, 9.906, 22.334], [7.358, 3.54, 22.038], [2.102, 3.209, 23.848], [0.383, 1.056, 19.696], [9.162, 2.102, 19.702], [5.566, 3.64, 18.581], [9.152, 4.864, 20.118], [0.354, 6.07, 21.845], [5.606, 4.656, 22.323], [5.602, 0.771, 23.811], [0.35, 7.313, 23.434], [9.073, 10.149, 20.223], [3.852, 7.314, 23.434], [7.849, 7.37, 17.907], [9.098, 8.458, 23.859], [7.315, 4.886, 18.354], [9.142, 3.654, 18.305], [8.803, 4.201, 16.42], [7.486, 6.281, 19.798], [0.352, 2.067, 23.428], [2.101, 6.014, 23.801], [3.856, 3.538, 22.036], [2.102, 0.767, 23.801], [0.35, 0.819, 21.845], [0.242, 10.156, 18.204], [7.264, 0.968, 19.646], [7.348, 7.314, 23.435], [2.07, 4.894, 20.23], [2.215, 3.731, 18.568], [2.101, 9.901, 22.329], [5.892, 8.472, 17.868], [3.961, 6.49, 19.741], [5.858, 7.428, 19.705], [0.6, 2.356, 17.922], [2.098, 2.212, 19.97], [2.452, 8.583, 16.364], [3.859, 0.819, 21.847], [2.101, 8.457, 23.857], [3.859, 1.026, 19.695], [3.901, 2.503, 18.213], [7.349, 0.82, 21.848], [0.354, 3.539, 22.034], [5.599, 8.461, 23.863], [2.105, 4.653, 22.323], [9.102, 6.016, 23.803], [5.604, 3.214, 23.849], [7.668, 7.155, 10.395], [1.54, 1.614, 16.192], [0.444, 4.857, 18.226], [9.562, 3.426, 13.688], [4.247, 3.922, 14.823], [4.458, 7.466, 14.193], [4.034, 0.625, 13.111], [3.82, 5.083, 18.317], [0.291, 7.618, 18.134], [4.701, 2.174, 14.253], [7.142, 7.804, 12.789], [2.928, 0.19, 17.642], [0.092, 1.459, 15.13], [0.323, 8.7, 11.124], [0.685, 6.214, 15.687], [3.93, 8.168, 18.477], [7.204, 5.61, 16.39], [7.242, 1.201, 15.683]]}, "structure_after_r2SCAN": {"cell_angstrom": [10.5, 10.5, 29.0], "elements": "O O Si O O O O O O Si Si O Si Si Si O O O Si O O O Si O O O Si Si O O Si O O O Si O Si O O Si O O O O O Si O Si O Si Si O O Si Si Si O O O O O Si O O O O Si Si O O O O Hf O O Hf Hf O O Hf O O O Hf O O O O O O O O O Hf O O O Hf Hf O O Hf O Hf O O Hf O Hf O Hf O O O Hf O Hf Hf O O O O O Hf Hf O Hf Hf Hf Hf O O O O O O Hf O O O O Hf O O O Zr O Rb Zr Rb Zr O O O O O O O Rb O Zr Rb", "tags": "011110111000001011111011111000010110111000100010011000110110111011010101211221211111222112112222112221111222212121111222221121121111112211222222111111111111111111", "positions_angstrom": [[4.499, 5.243, 7.961], [1.957, 2.552, 9.627], [6.362, 4.628, 11.916], [8.394, 6.216, 14.58], [3.856, 9.129, 12.1], [5.368, 9.921, 7.791], [5.656, 4.851, 13.336], [10.008, 0.312, 9.49], [10.351, 6.243, 10.209], [0.792, 3.009, 8.612], [7.914, 2.068, 6.337], [8.447, 5.785, 8.471], [2.76, 0.124, 5.597], [0.438, 2.083, 5.827], [9.06, 6.84, 9.434], [2.792, 8.955, 5.184], [1.834, 6.539, 11.931], [9.496, 8.301, 8.848], [0.423, 7.124, 11.453], [7.895, 5.2, 12.167], [3.149, 0.046, 14.754], [0.823, 3.657, 5.442], [4.32, 8.662, 10.634], [6.09, 1.151, 9.771], [8.487, 9.486, 11.051], [8.31, 1.63, 11.168], [1.746, 2.397, 11.232], [3.788, 9.513, 7.985], [1.086, 4.467, 7.893], [6.609, 2.054, 5.332], [2.963, 7.455, 6.014], [4.132, 7.168, 10.009], [4.731, 3.863, 5.707], [6.307, 3.053, 11.598], [4.48, 5.615, 9.649], [4.02, 1.155, 5.178], [2.521, 5.05, 11.966], [5.225, 9.414, 16.036], [5.933, 8.88, 10.613], [8.201, 5.135, 7.014], [9.337, 1.757, 5.584], [6.716, 5.608, 6.445], [0.361, 1.599, 11.529], [8.079, 3.522, 7.041], [2.84, 0.066, 7.216], [6.01, 0.874, 8.207], [5.839, 5.275, 10.484], [5.057, 2.26, 5.865], [9.622, 5.495, 6.243], [9.699, 1.623, 10.395], [6.688, 1.553, 11.219], [3.342, 8.028, 7.492], [1.396, 0.926, 5.137], [5.08, 5.308, 6.432], [3.634, 9.6, 16.025], [8.318, 6.531, 13.037], [7.493, 1.018, 7.528], [2.997, 1.666, 11.893], [3.115, 4.903, 13.44], [1.676, 6.366, 6.031], [3.354, 4.84, 10.564], [7.308, 8.396, 11.235], [9.894, 2.936, 9.455], [4.261, 6.503, 5.634], [3.55, 9.623, 9.576], [9.846, 6.975, 12.653], [0.707, 5.04, 6.381], [9.791, 9.342, 10.069], [0.707, 1.94, 7.409], [1.404, 3.865, 11.855], [5.08, 1.998, 7.478], [6.094, 0.542, 12.316], [9.303, 4.273, 21.943], [5.686, 9.846, 19.512], [7.674, 9.633, 17.749], [4.051, 1.686, 23.048], [7.551, 1.687, 23.05], [5.803, 1.836, 19.684], [5.8, 5.635, 23.423], [2.156, 8.478, 18.116], [2.315, 9.787, 19.773], [5.892, 6.72, 16.234], [9.358, 7.114, 19.754], [9.369, 8.505, 18.267], [0.547, 8.409, 21.667], [9.304, 2.83, 23.472], [4.051, 8.408, 21.664], [5.763, 4.586, 19.837], [7.444, 2.037, 17.762], [4.055, 5.687, 21.464], [5.887, 3.896, 16.071], [2.583, 3.114, 15.8], [7.546, 8.407, 21.665], [9.296, 9.521, 21.95], [7.549, 5.688, 21.464], [9.297, 0.387, 23.422], [2.263, 7.034, 19.581], [0.58, 5.881, 19.366], [5.799, 9.525, 21.953], [7.556, 3.158, 21.656], [2.3, 2.828, 23.466], [0.565, 0.708, 19.34], [9.335, 1.759, 19.374], [5.787, 3.286, 18.226], [9.357, 4.518, 19.746], [0.552, 5.689, 21.463], [5.804, 4.275, 21.941], [5.8, 0.39, 23.429], [0.548, 6.932, 23.053], [9.284, 9.789, 19.835], [4.05, 6.933, 23.053], [8.023, 7.038, 17.55], [9.295, 8.076, 23.477], [7.515, 4.554, 18.033], [9.335, 3.31, 17.955], [8.964, 3.921, 16.086], [7.685, 5.957, 19.454], [0.55, 1.685, 23.046], [2.299, 5.633, 23.419], [4.054, 3.157, 21.654], [2.3, 0.386, 23.42], [0.547, 0.438, 21.463], [0.442, 9.838, 17.801], [7.474, 0.623, 19.26], [7.546, 6.932, 23.054], [2.29, 4.548, 19.839], [2.407, 3.394, 18.168], [2.299, 9.52, 21.948], [6.06, 8.184, 17.574], [4.134, 6.116, 19.369], [6.039, 7.07, 19.35], [0.693, 2.031, 17.59], [2.28, 1.858, 19.562], [2.626, 8.332, 16.026], [4.057, 0.438, 21.465], [2.299, 8.076, 23.475], [4.054, 0.69, 19.322], [4.122, 2.178, 17.861], [7.547, 0.438, 21.466], [0.552, 3.158, 21.652], [5.796, 8.079, 23.482], [2.303, 4.272, 21.941], [9.3, 5.635, 23.421], [5.802, 2.832, 23.468], [7.828, 7.129, 10.405], [1.603, 1.282, 15.891], [0.64, 4.53, 17.848], [9.581, 3.27, 13.511], [4.346, 3.768, 14.766], [4.54, 7.304, 14.011], [4.145, 0.527, 12.981], [3.984, 4.768, 17.893], [0.49, 7.282, 17.774], [4.797, 2.058, 14.104], [7.27, 7.791, 12.753], [3.124, -0.113, 17.385], [0.198, 1.201, 14.77], [0.493, 8.681, 10.965], [0.844, 5.962, 15.352], [4.099, 7.816, 18.13], [7.386, 5.377, 16.128], [7.46, 0.819, 15.276]]}, "run_times": ["melt and quench of 2 cells with the learned potential PET-MAD, 64 runs (162 atoms): 2,123 to 4,220 s each on 4 vCPUs (AMD EPYC, Intel Xeon).", "r²SCAN relaxation, 127 runs (162 atoms): 100 to 1,238 s each on 16 vCPUs (AMD EPYC, Intel Xeon).", "HSE06 single point, 4 runs (162 atoms): 411 to 592 s each on 16 vCPUs (AMD EPYC)."]}